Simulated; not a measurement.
{"formula": "RaPb3Se4", "space_group": "Cmmm", "property": "Bader charges", "method": {"name": "r²SCAN+rVV10, with Bader's analysis of the density", "program": "our DFT code", "known_error": "In our tests on over 100 crystals, our DFT code's and VASP's mean charges of an element differed by 0.01 e in the median, and by about 0.3 e at most, in perchlorates, where our DFT code's match a calculation with all the electrons."}, "notes": ["Sites are numbered by element in the order of the structure's list, and are given only where an element's atoms differ by 0.05 e or more.", "A Bader charge is not an oxidation state: in a salt it's usually smaller, and in an alloy it also counts how the atoms share the space.", "Our own script averages the atoms' charges, and gives any maximum of the density on a bond between two like atoms of a non-metal or metalloid to those atoms.", "The values leave out spin–orbit coupling.", "The remaining notes are on the crystal's structure and ground state.", "Nearly all the compounds of Ra from which the hull is built are copies of like elements' compounds, so a missing competing phase is likelier than usual.", "The ground state's two gaps alone don't show whether spin–orbit coupling has inverted the bands.", "Without spin–orbit coupling, the gap in r²SCAN+rVV10 of a compound of Pb, Bi or Po can be far wider than the real one, as it is in PbTe and Bi₂Te₃.", "With spin–orbit coupling a gap in r²SCAN+rVV10 is usually too narrow, unless the bands are inverted, so it needn't be nearer the real one than the gap without."], "structure": {"cell": {"a": 8.944, "b": 12.615, "c": 4.463}, "sites": [["Ra", "2a", 0, 0, 0], ["Pb", "2b", 0.5, 0, 0], ["Pb", "4f", 0.25, 0.25, 0.5], ["Se", "4h", 0.2654, 0, 0.5], ["Se", "4i", 0, 0.2576, 0]], "relaxed_in": "r²SCAN+rVV10", "starting_structure": "a guess, made by putting other elements into another crystal's structure, with its cell estimated from like compounds, by learned potentials and a fit to DFT's volumes"}, "values": {"mean_charges_e": {"Ra": 1.44, "Pb": 0.95, "Se": -1.07}, "charges_of_unlike_sites_e": {"Se1": -1.1, "Se2": -1.04}, "mean_basin_volumes_Å3": {"Ra": 30.4, "Pb": 26.9, "Se": 35.1}}, "ground_state": {"method": "r²SCAN+rVV10", "program": "our DFT code", "energy_above_hull_meV_per_atom": 35, "magnetic_order": "none"}, "run_times": {"this_property": ["Our DFT code, r²SCAN+rVV10 single point with Bader charges (8 atoms, 144 k-points): 18 s on 4 vCPUs (AMD EPYC)."]}}